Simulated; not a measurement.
{"formula": "BaSnP", "space_group": "P4/nmm", "property": "relaxed structure and formation energy", "method": {"name": "r²SCAN+rVV10", "program": "dft"}, "notes": ["A learned potential took the relaxation's first steps, and DFT finished it. No distortion of lower symmetry was looked for, except any that an order of spins or orbitals brings, so the crystal may be unstable against one.", "The values with spin–orbit coupling rest on a further run, with no atom moved. All the others leave it out.", "The hull is built from a list of measured and predicted phases of these elements, in the same method. Most of those were relaxed by a learned potential and then loosely by DFT, which in a few left the potential's cell as it was.", "The states at the Fermi level are averaged over about 0.1 eV.", "The formation energy is relative to bcc Ba, grey Sn and black P (measured enthalpies usually start from red P or else from white P, which lies higher).", "Our list of phases has no other structure of this formula, so none was compared."], "structure": {"origin_choice": 2, "cell": {"a": 4.591, "c": 9.147}, "sites": [["Ba", "2c", 0.25, 0.25, 0.1751], ["Sn", "2c", 0.25, 0.25, 0.5563], ["P", "2c", 0.25, 0.25, 0.8236]], "relaxed_in": "r²SCAN+rVV10", "before_relaxation": {"source": "a calculated one, made by putting other elements into a structure from the Materials Project or the Crystallography Open Database and relaxing it with the learned potential PET-OMat", "space_group": "P4/nmm", "origin_choice": 2, "cell": {"a": 4.654, "c": 9.262}, "sites": [["Ba", "2c", 0.25, 0.25, 0.1735], ["Sn", "2c", 0.25, 0.25, 0.558], ["P", "2c", 0.25, 0.25, 0.8239]]}}, "values": {"formation_energy_eV_per_atom": -0.878, "energy_above_hull_meV_per_atom": 26, "cohesive_energy_eV_per_atom": 3.96, "band_gap_eV": 0.0, "states_at_fermi_level_per_eV_per_atom": 0.34, "unenhanced_sommerfeld_coefficient_mJ_per_K2_per_mol_of_atoms": 0.81, "density_g_per_cm3": 4.94, "volume_Å3_per_atom": 32.13, "magnetic_order": "none", "formation_energy_with_spin_orbit_eV_per_atom": -0.877, "band_gap_with_spin_orbit_eV": 0.0, "states_at_fermi_level_with_spin_orbit_per_eV_per_atom": 0.34, "dimensions_of_bonding": 3, "is_polar": false, "nearest_neighbours_Å": {"Sn–P": 2.45, "Ba–P": 3.21}, "neighbours": {"Ba": "5 P (1 at 3.21 and 4 at 3.25 Å) [BaP₅ square pyramid]", "Sn": "1 P at 2.45 Å", "P": "1 Sn at 2.45 Å and 5 Ba (1 at 3.21 and 4 at 3.25 Å) [PSnBa₅ octahedron]"}, "shortest_distances_of_other_pairs_Å": {"Sn–Sn": 3.41, "Ba–Sn": 3.49}, "lowest_mixture_of_other_formulas": [{"formula": "Ba3Sn2P4", "space_group": "P2_1/c", "share_of_atoms": 0.75, "formation_energy_eV_per_atom": -0.964, "structure_is_from": "the Materials Project"}, {"formula": "BaSn2", "space_group": "P-3m1", "share_of_atoms": 0.25, "formation_energy_eV_per_atom": -0.726, "structure_is_from": "the Materials Project"}], "energy_above_that_mixture_meV_per_atom": 26}, "notes_on_the_results": {"notes": ["Through its 5 P, Ba shares edges with 8 Ba, and corners with 4 Ba (Ba–P–Ba 180°). That count leaves out Sn.", "The strongest bonds, judged by their lengths, form a three-dimensional network only if contacts that aren't among the listed neighbours are counted too, of which the shortest is Ba–Sn at 3.49 Å.", "The relaxed crystal is itself among the listed phases, one built by analogy with a form of SrSnP.", "No moments survive from a start with parallel spins."], "on_the_method": {"known_error": "On compounds with a large volume per atom in our tests, it missed measured formation enthalpies by 0.06 eV per atom and volumes by 1.7% on average. Its competing phases and elements may have used any of our builds. Put on one zero, their energies agreed within 0.13 meV per atom in nine of ten, but about one magnetic run in fifty ended in another state."}}, "run_times": {"relaxation_and_ground_state": ["r²SCAN+rVV10 single point, 4 runs (6 atoms): from 6 s (192 k-points, light settings) to 11 s (486 k-points) on 4 vCPUs (AMD EPYC), summing to 35 s.", "r²SCAN+rVV10 relaxation (6 atoms, 192 k-points, 6 steps): 15 s on 4 vCPUs (AMD EPYC).", "r²SCAN+rVV10 single point with band energies (6 atoms, 216 k-points, bands at 121 k-points): 8 s on 16 vCPUs (AMD EPYC).", "r²SCAN+rVV10 single point with density of states (6 atoms, 128 k-points, 1,024-point k-mesh for the density of states): 16 s on 4 vCPUs (AMD EPYC).", "r²SCAN+rVV10+SOC single point with density of states (6 atoms, 128 k-points, 1,024-point k-mesh for the density of states): 17 s on 16 vCPUs (AMD EPYC).", "Together these used 11 vCPU-minutes."]}}